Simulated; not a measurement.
{"formula": "CuAg8", "space_group": "I4/mmm", "property": "relaxed structure and formation energy", "method": {"name": "r²SCAN", "program": "dft", "known_error": "On alloys and other crystals with few anions or none in our tests, it missed measured formation enthalpies by 0.05 eV per atom and volumes by 1.5% on average. Its competing phases and elements may have used any of our builds. Put on one zero, their energies agreed within 0.13 meV per atom in nine of ten, but about one magnetic run in fifty ended in another state."}, "notes": ["A learned potential took the relaxation's first steps, and DFT finished it. No distortion of lower symmetry was looked for, except any that an order of spins or orbitals brings, so the crystal may be unstable against one.", "The hull is built from a list of measured and predicted phases of these elements, in the same method. Most of those were relaxed by a learned potential and then loosely by DFT, which in a few left the potential's cell as it was.", "In our tests the cohesive energies of 22 transition metals missed by 0.4 eV per atom on average, and a compound carries its elements' errors in proportion.", "The states at the Fermi level are averaged over about 0.1 eV.", "A label such as Ag1 counts that element's sites, in the structure's order.", "The formation energy is relative to fcc Cu and fcc Ag.", "Our list of phases has no other structure of this formula, so none was compared."], "structure": {"cell": {"a": 2.901, "c": 35.627}, "sites": [["Cu", "2a", 0, 0, 0], ["Ag", "4e", 0, 0, 0.1059], ["Ag", "4e", 0, 0, 0.2212], ["Ag", "4e", 0, 0, 0.3365], ["Ag", "4e", 0, 0, 0.4519]], "relaxed_in": "r²SCAN", "before_relaxation": {"source": "a calculated one from the Open Quantum Materials Database", "space_group": "I4/mmm", "cell": {"a": 2.926, "c": 36.352}, "sites": [["Cu", "2a", 0, 0, 0], ["Ag", "4e", 0, 0, 0.1068], ["Ag", "4e", 0, 0, 0.2216], ["Ag", "4e", 0, 0, 0.3356], ["Ag", "4e", 0, 0, 0.4511]]}}, "values": {"formation_energy_eV_per_atom": 0.03, "energy_above_hull_meV_per_atom": 30, "cohesive_energy_eV_per_atom": 2.95, "band_gap_eV": 0.0, "states_at_fermi_level_per_eV_per_atom": 0.25, "unenhanced_sommerfeld_coefficient_mJ_per_K2_per_mol_of_atoms": 0.6, "density_g_per_cm3": 10.26, "volume_Å3_per_atom": 16.65, "magnetic_order": "none", "dimensions_of_bonding": 3, "is_polar": false, "nearest_neighbours_Å": {"Cu–Ag": 2.67, "Ag–Ag": 2.9}, "neighbours": {"Cu": "8 Ag at 2.67 Å and 4 Cu at 2.90 Å [cuboctahedron]", "Ag1": "12 Ag (8 at 2.90 and 4 at 2.91 Å) [cuboctahedron]", "Ag2": "12 Ag at 2.90 Å [cuboctahedron]", "Ag3": "12 Ag at 2.90 Å [cuboctahedron]", "Ag4": "4 Cu at 2.67 Å and 8 Ag (4 at 2.90 and 4 at 2.91 Å) [cuboctahedron]"}, "lowest_mixture_of_other_formulas": [{"formula": "Ag", "share_of_atoms": 0.889}, {"formula": "Cu", "share_of_atoms": 0.111}], "energy_above_that_mixture_meV_per_atom": 30}, "notes_on_the_results": {"notes": ["The relaxed crystal is itself among the listed phases, one from OQMD.", "No lower state came from starting with parallel spins."]}, "run_times": {"relaxation_and_ground_state": ["The learned potential PET-MAD, first guess at the structure, which DFT may not use (9 atoms): 12 s on 4 vCPUs (AMD EPYC).", "r²SCAN single point, 5 runs (9 atoms): from 6 s (81 k-points, spin-polarised) to 28 s (225 k-points, spin-polarised, light settings) on 4 vCPUs, summing to 64 s.", "r²SCAN relaxation (9 atoms, 289 k-points, 6 steps): 15 s on 4 vCPUs (Intel Xeon 6975P-C).", "r²SCAN single point with band energies (9 atoms, 400 k-points, bands at 158 k-points): 15 s on 4 vCPUs (AMD EPYC 9R45).", "Together these used 7.1 vCPU-minutes."]}}